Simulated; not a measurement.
{"formula": "LiSr2PtN2", "space_group": "Pmmm", "property": "relaxed structure and formation energy", "method": {"name": "r²SCAN", "program": "dft", "known_error": "On compounds other than oxides and halides in our tests, it missed measured formation enthalpies by 0.06 eV per atom and volumes by 1.6% on average. Its competing phases and elements may have used any of our builds. Put on one zero, their energies agreed within 0.13 meV per atom in nine of ten, but about one magnetic run in fifty ended in another state."}, "notes": ["A learned potential took the relaxation's first steps, and DFT finished it. No distortion of lower symmetry was looked for, except any that an order of spins or orbitals brings, so the crystal may be unstable against one.", "The values with spin–orbit coupling rest on a further run, with no atom moved. All the others leave it out.", "The hull is built from a list of measured and predicted phases of these elements, in the same method. Most of those were relaxed by a learned potential and then loosely by DFT, which in a few left the potential's cell as it was.", "In our tests the cohesive energies of 22 transition metals missed by 0.4 eV per atom on average, and a compound carries its elements' errors in proportion.", "The states at the Fermi level are averaged over about 0.1 eV.", "A label such as N1 counts that element's sites, in the structure's order.", "The formation energy is relative to bcc Li, fcc Sr (ferromagnetic in r²SCAN, unlike the real metal; the moments lower that metal by about 8 meV per Sr atom), fcc Pt and N₂ molecules.", "Our list of phases has no other structure of this formula, so none was compared."], "values": {"formation_energy_eV_per_atom": -0.727, "energy_above_hull_meV_per_atom": 0, "cohesive_energy_eV_per_atom": 4.13, "band_gap_eV": 0.0, "states_at_fermi_level_per_eV_per_atom": 0.15, "unenhanced_sommerfeld_coefficient_mJ_per_K2_per_mol_of_atoms": 0.36, "density_g_per_cm3": 6.02, "volume_Å3_per_atom": 18.63, "magnetic_order": "none", "formation_energy_with_spin_orbit_eV_per_atom": -0.726, "band_gap_with_spin_orbit_eV": 0.0, "states_at_fermi_level_with_spin_orbit_per_eV_per_atom": 0.15, "dimensions_of_bonding": 3, "is_polar": false, "nearest_neighbours_Å": {"Pt–N": 1.9, "Li–N": 2.01, "Sr–N": 2.61}, "neighbours": {"Li": "2 N at 2.01 Å (180° apart)", "Sr": "4 N (2 at 2.61 and 2 at 2.74 Å) [SrN₄ tetrahedron, angles 93 to 118°]", "Pt": "2 N at 1.90 Å (180° apart)", "N1": "2 Pt at 1.90 Å (180° apart) and 4 Sr at 2.74 Å [NPt₂Sr₄ octahedron, angles 86 to 94°]", "N2": "2 Li at 2.01 Å (180° apart) and 4 Sr at 2.61 Å [NLi₂Sr₄ octahedron, angles 87 to 93°]"}, "shortest_distances_of_other_pairs_Å": {"Li–Sr": 3.3, "Sr–Pt": 3.34, "Sr–Sr": 3.59, "Li–Pt": 3.66, "Li–Li": 3.79, "Pt–Pt": 3.79}, "lowest_mixture_of_other_formulas": [{"formula": "LiSrN", "space_group": "P4_2/mmc", "share_of_atoms": 0.5, "formation_energy_eV_per_atom": -0.609, "structure_is_from": "the Materials Project"}, {"formula": "SrPtN", "space_group": "P4_2/mmc", "share_of_atoms": 0.5, "formation_energy_eV_per_atom": -0.824, "structure_is_from": "Alexandria"}], "energy_above_that_mixture_meV_per_atom": -10}, "structure": {"cell": {"a": 3.795, "b": 4.024, "c": 7.321}, "sites": [["Li", "1a", 0, 0, 0], ["Sr", "2t", 0.5, 0.5, 0.2454], ["Pt", "1c", 0, 0, 0.5], ["N", "1d", 0.5, 0, 0.5], ["N", "1e", 0, 0.5, 0]], "relaxed_in": "r²SCAN", "before_relaxation": {"source": "a calculated one from the Open Quantum Materials Database", "space_group": "Pmmm", "cell": {"a": 3.824, "b": 4.027, "c": 7.248}, "sites": [["Li", "1a", 0, 0, 0], ["Sr", "2t", 0.5, 0.5, 0.246], ["Pt", "1c", 0, 0, 0.5], ["N", "1d", 0.5, 0, 0.5], ["N", "1e", 0, 0.5, 0]]}}, "notes_on_the_results": {"notes": ["Through its 4 N, Sr shares edges with 2 Sr, and corners with 8 Sr (Sr–N–Sr 93 to 180°). That count leaves out Li and Pt.", "The relaxed crystal is itself among the listed phases, one from OQMD.", "No moments survive from a start with parallel spins. The first, coarse run had moments, which died in the relaxation."]}, "run_times": {"relaxation_and_ground_state": ["The learned potential PET-MAD, first guess at the structure, which DFT may not use (6 atoms): 10 s on 4 vCPUs (AMD EPYC).", "r²SCAN single point, 4 runs (6 atoms): from 7 s (280 k-points, light settings) to 16 s (792 k-points) on 4 vCPUs (Intel Xeon), summing to 45 s.", "r²SCAN relaxation, 3 runs (6 atoms): from 4 s (336 k-points, spin-polarised, 5 steps) to 14 s (792 k-points, 4 steps) on 16 vCPUs, summing to 30 s.", "r²SCAN single point with band energies (6 atoms, 392 k-points, bands at 335 k-points): 9 s on 16 vCPUs (Intel Xeon).", "r²SCAN single point with density of states (6 atoms, 160 k-points, 1,280-point k-mesh for the density of states): 20 s on 4 vCPUs (Intel Xeon).", "r²SCAN+SOC single point with density of states (6 atoms, 160 k-points, 1,280-point k-mesh for the density of states): 18 s on 16 vCPUs (Intel Xeon).", "Together these used 20 vCPU-minutes."]}}